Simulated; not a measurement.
{"formula": "TiTa", "space_group": "P4/mmm", "property": "plasma frequency and Fermi velocity", "method": {"name": "r²SCAN", "program": "The DFT code and BoltzTraP2 26.3.1", "known_error": "In our tests on 28 metals, its plasma frequencies missed the measured ones by 13% in the median and were mostly too high, most of all in the magnets Fe and FeSn, at 1.7 and 2.6 times the measured."}, "notes": ["BoltzTraP2 interpolated the bands from 192 irreducible k-points. The sums over the Fermi surface are at 300 K, without spin–orbit coupling. The plasma frequency is Drude's, unscreened. All electrons are taken to have one mean free path λ, which isn't calculated. Correlations that make electrons heavier are left out.", "These are the figures of the magnetic order that is given, and can change much with that order.", "The remaining notes are on the crystal's structure and ground state.", "r²SCAN can give a metal moments that are too large, or that the real one lacks, and can choose the wrong order."], "caution": "The crystal's structure or ground state is in some doubt; see the notes after the results.", "structure": {"cell": {"a": 4.653, "c": 6.537}, "sites": [["Ti", "2e", 0, 0.5, 0.5], ["Ti", "2g", 0, 0, 0.2399], ["Ta", "2f", 0, 0.5, 0], ["Ta", "2h", 0.5, 0.5, 0.2498]], "relaxed_in": "r²SCAN", "starting_structure": "a calculated one from the Open Quantum Materials Database"}, "values": {"plasma_frequency_eV": 4.24, "rms_fermi_velocity_1e5_m_per_s": 2.89, "resistivity_times_mean_free_path_1e-16_ohm_m2": 8.86, "lowest_plasma_frequency_eV": 3.56, "highest_plasma_frequency_eV": 4.55, "resistivity_times_mean_free_path_along_best_axis_1e-16_ohm_m2": 7.64, "resistivity_times_mean_free_path_along_worst_axis_1e-16_ohm_m2": 13.1}, "ground_state": {"method": "r²SCAN", "program": "dft", "energy_above_hull_meV_per_atom": 79, "magnetic_order": "antiferromagnetic"}, "notes_on_the_results": {"notes": ["The plasma frequency is 4.55 eV in the ab plane and 3.56 along c, with a root mean square of 4.24. On their own k-mesh, these sums have 1.46 states per eV and atom at the Fermi level.", "The resistivity times λ is 7.64 × 10⁻¹⁶ Ω m² in the ab plane and 13.1 along c, with a harmonic mean of 8.86.", "The remaining notes are on the crystal's structure and ground state.", "Another structure of this formula, one from OQMD in space group P2_1/m, lies 22 meV per atom below the crystal."]}, "run_times": {"this_property": ["r²SCAN single point with band energies, 5 runs (16 atoms, 324 k-points, spin-polarised): from 15 s (bands at 40 k-points) to 2.0 min (bands at 192 k-points) on 16 vCPUs, summing to 5.1 min.", "BoltzTraP2, band interpolation and Boltzmann transport, 3 runs (16 atoms): from 7 s (38 bands, 40 irreducible k-points) to 8 s (38 bands, 84 irreducible k-points) on 4 vCPUs (Intel Xeon), summing to 22 s.", "Together these used 83 vCPU-minutes."]}}